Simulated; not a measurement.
{"formula": "Mn2CoAl", "space_group": "F-43m", "property": "magnetic moments under pressure", "method": {"name": "r²SCAN, from cells of slightly less and more volume with the shape and atoms relaxed, at 0 K", "program": "dft", "known_error": "In our tests of r²SCAN on three strongly magnetic metals, the net moment's fall with pressure was within 12% of the measured one in two of them, but three times too small in YFe₂, and in 29 crystals whose d ln m/d ln V was 1 or more, another meta-GGA found no magnetic order in half, and typically differed by a factor of two in the rest."}, "notes": ["r²SCAN can give V, Cr or Mn moments that are too large, or that the real metal lacks, and may then make it far too soft. In one test, on ten metals in which a third or more of the atoms were of those elements and had at least 1 μB, three bulk moduli were 24 to 43% below the measured ones, and the rest within 18%.", "The remaining notes are on the crystal's structure and ground state.", "A real form can lie above another if it is made at high pressure or temperature. DFT can also misrank two forms, as r²SCAN puts rutile above anatase, and hcp Co above bcc.", "r²SCAN puts the magnetic metals Cr, Fe and Co too low in energy beside many of their compounds, so one that has been made can seem unstable, most of all where that element is among its competing phases.", "r²SCAN can give a metal moments that are too large, or that the real one lacks, and can choose the wrong order.", "r²SCAN's large moments on Mn made several metals' volumes over 5% too large in our tests."], "caution": "The crystal's structure or ground state is in some doubt; see the notes after the results.", "values": {"log_moment_slope_with_log_volume": 1.34, "hydrostatic_bulk_modulus_GPa": 104}, "structure": {"cell": {"a": 5.837}, "sites": [["Mn", "4a", 0, 0, 0], ["Mn", "4c", 0.25, 0.25, 0.25], ["Co", "4b", 0.5, 0.5, 0.5], ["Al", "4d", 0.75, 0.75, 0.75]], "relaxed_in": "r²SCAN", "starting_structure": "a calculated one from the Materials Project"}, "ground_state": {"method": "r²SCAN", "program": "dft", "energy_above_hull_meV_per_atom": 29, "magnetic_order": "ferrimagnetic"}, "notes_on_the_results": {"notes": ["With 2% less and more volume (steps of 0.02 in ln V), and the shape and atoms relaxed, in the same magnetic order, the pressure changes by +2.21 and −1.95 GPa, which is a bulk modulus of 104 GPa.", "The integral of the spin density's size, which is 2.06 μB per atom, changes by −2.71% when squeezed and by +2.66% when stretched, so d ln m/d ln V is 1.34. The net moment changes by +0.013 and −0.025 μB per formula unit.", "The remaining notes are on the crystal's structure and ground state.", "The crystal lies 29 meV per atom above another structure of this formula, one from our own calculations in space group Fm-3m."]}, "run_times": {"this_property": ["r²SCAN relaxation in a fixed cell, 3 runs (4 atoms, 16×16×16 k-mesh, spin-polarised, 1 step): 11 to 17 s each on 16 vCPUs (AMD EPYC), summing to 44 s."]}}